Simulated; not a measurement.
{"formula": "SrCaGa2N2", "space_group": "P4mm", "property": "orbital make-up of the electronic states", "method": {"name": "r²SCAN, with Löwdin's projections of the states", "program": "our DFT code", "known_error": "In our tests on 61 crystals, our DFT code and VASP agreed within 0.05 eV on a centre and 1 point on a share nine times in ten, but another choice of orbitals often changes a share by 10 to 60% of itself, and typically moves a centre by 0.1 eV, or by 0.3 for an early metal's d and 0.7 for a metal's p."}, "notes": ["Our DFT code projects the states on free atoms' orbitals, made orthogonal by Löwdin's method, and our own script averages over energy, so counts and shares are approximate.", "A shell's centre is the mean energy of the middle 80% of its filled states, over all its element's atoms, and its marks are the means around their 10% and 90% points. Its count includes its share of the bonds, so a formally empty shell has one too.", "What a shell has below the lowest energy that is counted, as in the 2s bands of N, O and F, is left out, so its count can be short.", "Energies are from the Fermi level, and states are counted down to −12 eV, or −17 for Ga 4s. A shell may have gaps between its marks, so its centre is a mean and needn't be a level. Weight in a distant band can pull a mark far out, and the centre too.", "Densities of states are of both spins, and are converged to about 5%, except beside narrow peaks and in dips. Those at the Fermi level are averaged over about 0.1 eV, so beside a steep edge they take in its tail.", "The rest of the states lies in shells that aren't named, such as most elements' outer s, or in no orbital, as between the atoms. Most metals' empty p shells aren't projected on, so their neighbours' counts and shares take in part of that weight.", "The empty d shells of Sr and Ca are projected on for the shares, and not for the counts.", "The d shells of Sr and Ca are wide enough to take in part of the neighbours' states, so their weight at the Fermi level can be too high."], "values": {"filled_shells": {"Ga 4s": {"electrons_per_atom": 1.1, "centre_eV": -5.9, "lower_mark_eV": -11.9, "upper_mark_eV": -1.5}, "Ga 4p": {"electrons_per_atom": 1.7, "centre_eV": -3.17, "lower_mark_eV": -7.0, "upper_mark_eV": -1.1}, "N 2p": {"electrons_per_atom": 4.5, "centre_eV": -2.24, "lower_mark_eV": -4.2, "upper_mark_eV": -1.3}}, "states_at_the_fermi_level_per_eV_per_atom": 0.16, "mean_states_per_eV_per_atom_in_ranges_from_the_fermi_level": {"−1.5 to 0 eV": 0.26, "−0.3 to 0 eV": 0.15, "0 to 0.3 eV": 0.16, "0 to 1.5 eV": 0.14}, "shares_at_the_fermi_level_percent": {"N 2p": 37, "Ga 4p": 35, "Ga 4s": 10, "Sr 4d": 7, "Ca 3d": 6, "the rest": 5}, "states_at_the_fermi_level_per_eV_per_atom_of_its_element": {"Sr 4d": 0.067, "Ca 3d": 0.062, "Ga 4s": 0.048, "Ga 4p": 0.17, "N 2p": 0.18}}, "structure": {"cell": {"a": 3.691, "c": 7.627}, "sites": [["Sr", "1a", 0, 0, 0], ["Ca", "1b", 0.5, 0.5, 0.3066], ["Ga", "1a", 0, 0, 0.5709], ["Ga", "1b", 0.5, 0.5, 0.7326], ["N", "1a", 0, 0, 0.3299], ["N", "1b", 0.5, 0.5, 0.9745]], "relaxed_in": "r²SCAN", "starting_structure": "a calculated one from the Open Quantum Materials Database"}, "ground_state": {"method": "r²SCAN", "program": "our DFT code", "energy_above_hull_meV_per_atom": 50, "magnetic_order": "none"}, "notes_on_the_results": {"notes": ["Within 1.5 eV of the Fermi level the density of states, per eV and atom and averaged over about 0.1 eV, is highest (0.78) at the lower end of that range. Within 1.5 eV of the Fermi level it is lowest (0.091) at −0.65 eV."]}, "run_times": {"this_property": ["Our DFT code, r²SCAN single point with density of states, 2 runs (6 atoms, 500 k-points, 2,916-point k-mesh for the density of states): 41 to 42 s each on 4 vCPUs (AMD EPYC).", "Of these, the runs added for the analysis of the shells (methods run: r²SCAN) used 2.7 vCPU-minutes.", "Of these, the runs added for the analysis of the Fermi level (methods run: r²SCAN) used 2.8 vCPU-minutes.", "A calculation may also rest on runs that weren't added for it."]}}